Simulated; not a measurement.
{"formula": "BaCuB2O5", "space_group": "C2", "property": "relaxed structure and ground state", "method": {"name": "r²SCAN+rVV10", "program": "dft", "in_general": "The crystal is relaxed with density functional theory in a plane-wave PAW code, using r²SCAN+rVV10, with spin. That is r²SCAN, a meta-GGA functional, with the nonlocal rVV10 term for dispersion forces. DFT starts from a learned potential's guess (PET-MAD or PET-OMat) where that lies near the starting structure, and from the starting structure too where the guess goes far. A few collinear magnetic orders are tried wherever a moment survives, and the relaxation keeps the starting symmetry unless such an order lowers it. All this is at 0 K, for perfectly ordered crystals, without zero-point energy, spin–orbit coupling or a Hubbard U."}, "values": {"volume_Å3_per_atom": 12.87, "density_g_per_cm3": 4.34, "formation_energy_eV_per_atom": -2.437, "cohesive_energy_eV_per_atom": 6.13, "band_gap_eV": 1.66, "least_direct_gap_eV": 1.8, "magnetic_order": "antiferromagnetic", "net_spin_moment_μB_per_formula_unit": 0.0, "largest_atomic_spin_moment_μB": 0.67}, "structure": {"cell": {"a": 6.475, "b": 9.129, "c": 3.941, "beta": 96.16}, "sites": [["Ba", "2a", 0, 0, 0], ["Cu", "2b", 0, 0.5904, 0.5], ["B", "4c", 0.1791, 0.3044, 0.4028], ["O", "2b", 0, 0.2337, 0.5], ["O", "4c", 0.1866, 0.7248, 0.7615], ["O", "4c", 0.2145, 0.4489, 0.4696]], "relaxed_in": "r²SCAN+rVV10", "starting_structure": "a measured one from the Crystallography Open Database", "before_relaxation": {"space_group": "C2", "cell": {"a": 6.485, "b": 9.165, "c": 3.971, "beta": 96.14}, "sites": [["Ba", "2a", 0, 0, 0], ["Cu", "2b", 0, 0.5898, 0.5], ["B", "4c", 0.1792, 0.3087, 0.4], ["O", "2b", 0, 0.238, 0.5], ["O", "4c", 0.1868, 0.7279, 0.757], ["O", "4c", 0.2137, 0.4529, 0.465]]}}, "measured": ["Measured at an unlisted temperature: a = 6.485 Å, b = 9.165 Å, c = 3.971 Å and β = 96.14° (Smith and Keszler, Journal of Solid State Chemistry, 1997; COD 1510883). The relaxed volume is 1.3% smaller. In the measured cell, the relaxed fractional coordinates put every atom within 0.04 Å of its measured place."], "notes_on_the_results": {"notes": ["Relaxed BaCuB₂O₅: space group C2, 9 atoms in the primitive cell, 12.87 Å³ per atom, 4.34 g/cm³", "Neighbours: Ba has 10 O at 2.68 to 2.98 Å. Cu has 4 O (2 at 1.91 and 2 at 1.94 Å) [CuO₄, with angles of 93, 95, 101 and 144°]. B has 3 O (1 at 1.35, 1 at 1.36 and 1 at 1.42 Å). O1 has 2 B at 1.42 Å (126° apart) and 2 Ba at 2.90 Å. O2 has 1 B at 1.35 Å, 1 Cu at 1.94 Å (B–O–Cu 119°) and 2 Ba at 2.97 and 2.98 Å. O3 has 1 B at 1.36 Å, 1 Cu at 1.91 Å (B–O–Cu 124°) and 2 Ba at 2.68 and 2.79 Å. The shortest Ba–B distance is 3.28 Å, Ba–Cu 3.70 Å, Ba–Ba 3.94 Å and Cu–Cu 3.94 Å.", "Formation energy: −2.437 eV per atom, from bcc Ba (space group Im-3m), fcc Cu (space group Fm-3m), α-rhombohedral B (space group R-3m) and O₂ molecules.", "Magnetism: undecided, since the lowest states are too close to rank with confidence. One has a net moment of 1.0 μB per formula unit, and the results here are for another, which is antiferromagnetic, with no net moment. Spins are opposed in all of the Cu–Cu pairs at 3.94 Å and in none at 5.60 Å. The spins form alternating (001) layers, 3.9 Å apart. The moments within atomic spheres, whose radii are about 0.4 of each atom's shortest bond and so grow with it, are Cu ±0.67, O2 ±0.05, O3 ±0.06 μB.", "This is the lowest state found from nine collinear starts. On the structure relaxed from parallel spins, rougher runs with fewer k-points give the states these energies in meV per Cu, by the share of Cu–Cu pairs that are opposed: this order (all at 3.94 Å, none at 5.60 Å and all at 6.64 Å), −0.3; parallel, 0; all at 3.94 Å, half at 5.60 Å and half at 6.64 Å, +0.9; half at 3.94 Å, half at 5.60 Å and none at 6.64 Å, +0.9. With the full k-points, and relaxed only where that promised a gain, this state lies 0.3 meV per Cu below parallel spins. Relaxing this order promised next to no gain, so its structure is the one to which the parallel start relaxed. The gap depends on the order: in r²SCAN+rVV10 and on the same k-points, the other state, with a net moment of 1.0 μB per formula unit, has a gap that is 0.06 eV narrower. The list leaves out further states, from +1.1 up.", "Band gap (r²SCAN+rVV10): 1.66 eV, indirect. The least direct gap is 1.80 eV. That is in the zone of the magnetic cell, which is twice as large as the crystal's primitive cell and folds its bands."]}, "run_times": {"this_calculation": ["r²SCAN+rVV10 single point, 7 runs: from 9 s (9 atoms, 54 k-points, light settings) to 44 s (9 atoms, 80 k-points, spin-polarised) on 4 vCPUs (Intel Xeon), summing to 2.8 min.", "r²SCAN+rVV10 single point, 7 runs (spin-polarised): from 8 s (18 atoms, 32 k-points, light settings) to 24 s (18 atoms, 160 k-points) on 16 vCPUs, summing to 2.0 min.", "r²SCAN+rVV10 relaxation (9 atoms, 80 k-points, spin-polarised, 8 steps): 57 s on 16 vCPUs (AMD EPYC).", "r²SCAN+rVV10 single point with band energies, 2 runs (18 atoms, 160 k-points, spin-polarised): 33 s (bands at 32 k-points) and 41 s (bands at 89 k-points) on 16 vCPUs.", "Together these used 78 vCPU-minutes."]}}